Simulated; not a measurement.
{"formula": "Sc2Zr2SbAs", "space_group": "I4mm", "property": "optical response and colour of a metal", "method": {"name": "r²SCAN", "program": "dft", "known_error": "In our tests on 21 metals, its reflectance near 633 nm missed the measured one by 4 percentage points in the median, but by 19 to 28 in copper, TiN and AuAl₂, and in an earlier test by 38 in VN."}, "notes": ["The spectrum is that of independent particles, without local fields or spin–orbit coupling. The free electrons' damping isn't calculated, but taken as 0.1 eV. The transitions between bands are smeared by 0.1 eV, and their lifetimes, which would smooth peaks and dips, are left out.", "A reflectance is a flat surface's at normal incidence, and the colour is that of its mirror reflection in daylight. They and ε are means over polarisations. The film is free-standing and has that mean ε, and the sunlight is AM1.5G. The sphere is far smaller than the wavelength, and a value for a range is a mean over photon energy. The dip is the lowest clear local minimum from 390 to 750 nm, and its place is only rough.", "The lowest plasmon is taken as the first energy at which ε₁ rises through zero with an ε₂ under 2, or under 5 if that zero is sharp. The strongest peak of energy loss can lie far higher. Over 8 eV ε₁ often grazes zero, so the plasmon can be many eV wide, and another zero could have counted. Its energy hasn't been tested against measurement."], "values": {"unscreened_plasma_energy_of_free_electrons_eV": 3.46, "least_unscreened_plasma_energy_over_polarisations_eV": 2.4, "polarisation_of_plasmon_and_onset": "across c", "lowest_plasmon_eV": 16.93, "interband_onset_eV": null, "reflectance_percent": {"450 nm": 38, "550 nm": 43, "633 nm": 51, "650 nm": 50}, "permittivity_at_633_nm": {"ε1": 0.99, "ε2": 16}, "dip_in_reflectance": {"wavelength_nm": 440, "reflectance_percent": 37}, "interband_ε2": {"0.5 eV": 63, "0.75 eV": 48, "1 eV": 25, "1.25 eV": 20, "1.5 eV": 18, "2 eV": 15, "3 eV": 11, "5 eV": 9.7}, "colour_CIELAB": {"L*": 73, "a*": 3, "b*": 8, "C*": 8}, "sunlight_absorbed_by_an_opaque_piece_percent": 46, "daylight_through_a_10_nm_film_percent": 33, "width_of_hyperbolic_range_eV": 0.0, "absorption_of_a_small_sphere_in_water_um2_per_um3": {"400 to 700 nm": 18, "700 to 1350 nm": 6.4}, "mean_interband_ε2_from_800_to_2500_nm": 32}, "structure": {"cell": {"a": 4.063, "c": 15.611}, "sites": [["Sc", "2a", 0, 0, 0], ["Sc", "2a", 0, 0, 0.3547], ["Zr", "4b", 0, 0.5, 0.1682], ["Sb", "2a", 0, 0, 0.8141], ["As", "2a", 0, 0, 0.5331]], "relaxed_in": "r²SCAN", "starting_structure": "a calculated one from the Open Quantum Materials Database"}, "ground_state": {"method": "r²SCAN", "program": "dft", "energy_above_hull_meV_per_atom": 61, "magnetic_order": "none"}, "notes_on_the_results": {"notes": ["The free electrons' plasma energy is 3.46 eV (3.9 across c and 2.4 along c). The plasmon is given for light polarised across c, where the crystal conducts best. That polarisation's ε₁ first rises through zero at 2.21 eV, but with an ε₂ of 9.7 that is too damped to count as a plasmon. The lowest zero that is sharp, or has little loss, is the plasmon at 16.93 eV.", "For light polarised across c, the ε₂ of the transitions between bands is already over 1 at 0.3 eV, the lowest energy that is looked at, so no onset is given. A clear window, in which it stays under 1 just above the plasmon, is looked for only where the plasmon lies under 5 eV.", "At 633 nm, by axis, ε is −2.8 + 14i across c and 8.6 + 19i along c. Depending on the polarisation, it reflects 52% across c and 48% along c, a contrast of 4 points.", "The absorption of a small sphere of it in water has no strong, clear peak between 0.5 and 5 eV, but rises to 48 μm² per μm³ by 5 eV. The sphere's plasmon needs ε₁ near −3.5 and a small ε₂.", "From 0.42 eV to 2.20 eV, ε₁ is negative for one polarisation and positive for another, and that is the widest of several such stretches. But to count as hyperbolic it has to be larger in size than ε₂ in both, and no such range is 0.05 eV wide. Within that stretch it comes nearest at 1.16 eV, where ε is −14 + 24i across c and 9.3 + 15i along c."]}, "run_times": {"this_property": ["r²SCAN single point with independent-particle optics (6 atoms, 512 k-points, 97 bands, k·p interpolation between the k-points): 1.8 min on 4 vCPUs (Intel Xeon)."]}}